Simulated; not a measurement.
{"series": "added HCl, on bare GaAs(110)", "what_changes": "the coverage", "about": "These values are gathered from the members' own records, and the series may have further members that aren't given here. A pair of members is compared in the methods that have both. The methods disagree on it if two put it in opposite orders, each by more than any stated margin, and it's otherwise too close to tell if one is within that margin. Signs are counted likewise. A percentage is null where the mean size is within the margin. Agreement between methods doesn't show that they're right.", "quantities": [{"quantity": "the mean energy of HCl(g) → HCl(surface, split or whole), in eV", "methods_and_checks": ["r²SCAN+rVV10, on the lowest structures that a search on learned potentials and DFT's relaxations found. A mean or a change counts from the starting surface. RPBE, rev-vdW-DF2 and HSE06 are single points on the r²SCAN+rVV10 structures and lattice, and of those only rev-vdW-DF2 has dispersion. The cell keeps the untreated lattice, so a modified layer can be strained. Energies have no zero-point, thermal or spin–orbit terms, and none is a barrier. Against measurements, r²SCAN+rVV10 overbound atoms on metals by a mean 12% of their bonds (28% for halogens), where RPBE erred by 5%, and its shifts of levels were off by 38%. Both missed our marks. No binding energy was checked on a semiconductor."], "members": [{"member": "0.7 per nm², or 1/6 for each (1×1) cell of the unreconstructed face", "note": "The added atoms lie on the surface, and break none of its back bonds. Still whole: 0 of the 1 HCl.", "r²SCAN+rVV10": -1.32, "RPBE": -0.71, "rev-vdW-DF2": -1.12, "HSE06": -1.05}, {"member": "2.2 per nm², or 1/2 for each (1×1) cell of the unreconstructed face", "note": "The added atoms lie on the surface, and break none of its back bonds. Still whole: 0 of the 3 HCl.", "r²SCAN+rVV10": -1.42, "RPBE": -0.78, "rev-vdW-DF2": -1.2, "HSE06": -1.16}, {"member": "4.4 per nm², or 1 for each (1×1) cell of the unreconstructed face", "note": "The added atoms lie on the surface, and break none of its back bonds. Still whole: 0 of the 6 HCl.", "r²SCAN+rVV10": -1.5, "RPBE": -0.81, "rev-vdW-DF2": -1.25, "HSE06": -1.22}, {"member": "6.7 per nm², or 3/2 for each (1×1) cell of the unreconstructed face", "note": "Back bonds broken in the cell: 6. Added atoms that lie beneath a neighbour: 0. Atoms other than H, N, O, S and halogens that lie over 1.2 Å from the starting places that they best match: 3 As (up to 6.5 Å; 3 lifted by over 1.5 Å, and at most 3.2) and 3 Ga (up to 4.8 Å; 3 lifted by over 1.5 Å, and at most 2.5). Still whole: 0 of the 9 HCl. New bonds among the surface's own atoms: 3 As–Ga. A structure with no broken back bond, and no added atom beneath a neighbour, is within 0.01 eV for each added atom, which is too near to rank.", "r²SCAN+rVV10": -1.09, "RPBE": -0.53, "rev-vdW-DF2": -0.89, "HSE06": -0.85}, {"member": "8.9 per nm², or 2 for each (1×1) cell of the unreconstructed face", "note": "Back bonds broken in the cell: 11. Added atoms that lie beneath a neighbour: 1. Atoms other than H, N, O, S and halogens that lie over 1.2 Å from the starting places that they best match: 3 As (up to 6.6 Å; 3 lifted by over 1.5 Å, and at most 3.7) and 3 Ga (up to 5.1 Å; 3 lifted by over 1.5 Å, and at most 4.6). Still whole: 0 of the 12 HCl. New bonds among the surface's own atoms: 4 As–Ga.", "r²SCAN+rVV10": -0.97, "RPBE": -0.49, "rev-vdW-DF2": -0.82, "HSE06": -0.75}], "agreement": {"margin": 0.03, "all methods": {"on_each_member's_sign": {"agree": 5, "disagree": 0}, "on_each_pair's_order": {"agree": 9, "disagree": 0, "too_close_to_tell": 1}}, "RPBE against r²SCAN+rVV10": {"on_each_member's_sign": {"agree": 5, "disagree": 0}, "on_each_pair's_order": {"agree": 9, "disagree": 0, "too_close_to_tell": 1}, "mean_difference": 0.596, "mean_absolute_difference_as_percent_of_the_mean_size": 47.3, "mean_absolute_difference_in_changes_between_members_as_percent_of_their_mean_size": 36.0}, "rev-vdW-DF2 against r²SCAN+rVV10": {"on_each_member's_sign": {"agree": 5, "disagree": 0}, "on_each_pair's_order": {"agree": 10, "disagree": 0}, "mean_difference": 0.204, "mean_absolute_difference_as_percent_of_the_mean_size": 16.2, "mean_absolute_difference_in_changes_between_members_as_percent_of_their_mean_size": 15.8}, "HSE06 against r²SCAN+rVV10": {"on_each_member's_sign": {"agree": 5, "disagree": 0}, "on_each_pair's_order": {"agree": 10, "disagree": 0}, "mean_difference": 0.254, "mean_absolute_difference_as_percent_of_the_mean_size": 20.2, "mean_absolute_difference_in_changes_between_members_as_percent_of_their_mean_size": 10.8}}}, {"quantity": "the rise of the vacuum level over the slab's inside, in eV", "methods_and_checks": [{"for": ["0.7 per nm², or 1/6 for each (1×1) cell of the unreconstructed face", "2.2 per nm², or 1/2 for each (1×1) cell of the unreconstructed face", "4.4 per nm², or 1 for each (1×1) cell of the unreconstructed face"], "about": "r²SCAN+rVV10, on the lowest structures that a search on learned potentials and DFT's relaxations found. A mean or a change counts from the starting surface. RPBE, rev-vdW-DF2 and HSE06 are single points on the r²SCAN+rVV10 structures and lattice, and of those only rev-vdW-DF2 has dispersion. The cell keeps the untreated lattice, so a modified layer can be strained. Energies have no zero-point, thermal or spin–orbit terms, and none is a barrier. Against measurements, r²SCAN+rVV10 overbound atoms on metals by a mean 12% of their bonds (28% for halogens), where RPBE erred by 5%, and its shifts of levels were off by 38%. Both missed our marks. No binding energy was checked on a semiconductor."}, {"for": ["6.7 per nm², or 3/2 for each (1×1) cell of the unreconstructed face", "8.9 per nm², or 2 for each (1×1) cell of the unreconstructed face"], "about": "r²SCAN+rVV10, on the lowest structures that a search on learned potentials and DFT's relaxations found. A mean or a change counts from the starting surface. RPBE, rev-vdW-DF2 and HSE06 are single points on the r²SCAN+rVV10 structures and lattice, and of those only rev-vdW-DF2 has dispersion. The cell keeps the untreated lattice, so a modified layer can be strained. Energies have no zero-point, thermal or spin–orbit terms, and none is a barrier. Against measurements, r²SCAN+rVV10 overbound atoms on metals by a mean 12% of their bonds (28% for halogens), where RPBE erred by 5%, and its shifts of levels were off by 38%. Both missed our marks. No binding energy was checked on a semiconductor. A rebuilt layer's shift of levels depends on the structure that its search ended in, which all the methods share. In 76 such layers a second search moved it by a mean 22% (0.24 eV) in r²SCAN+rVV10, and by up to 2 eV, with a change of sign. It moved 78 plain overlayers' shifts by a mean 4%, and seven of those by 0.05 to 0.5 eV."}], "members": [{"member": "0.7 per nm², or 1/6 for each (1×1) cell of the unreconstructed face", "r²SCAN+rVV10": 0.24, "RPBE": 0.25, "rev-vdW-DF2": 0.24, "HSE06": 0.25}, {"member": "2.2 per nm², or 1/2 for each (1×1) cell of the unreconstructed face", "r²SCAN+rVV10": 0.63, "RPBE": 0.67, "rev-vdW-DF2": 0.65, "HSE06": 0.67}, {"member": "4.4 per nm², or 1 for each (1×1) cell of the unreconstructed face", "r²SCAN+rVV10": 1.03, "RPBE": 1.09, "rev-vdW-DF2": 1.06, "HSE06": 1.11}, {"member": "6.7 per nm², or 3/2 for each (1×1) cell of the unreconstructed face", "r²SCAN+rVV10": -0.47, "RPBE": -0.32, "rev-vdW-DF2": -0.34, "HSE06": -0.42}, {"member": "8.9 per nm², or 2 for each (1×1) cell of the unreconstructed face", "r²SCAN+rVV10": 1.11, "RPBE": 1.22, "rev-vdW-DF2": 1.17, "HSE06": 1.2}], "agreement": {"margin": 0.03, "all methods": {"on_each_member's_sign": {"agree": 5, "disagree": 0}, "on_each_pair's_order": {"agree": 10, "disagree": 0}}, "RPBE against r²SCAN+rVV10": {"on_each_member's_sign": {"agree": 5, "disagree": 0}, "on_each_pair's_order": {"agree": 10, "disagree": 0}, "mean_difference": 0.074, "mean_absolute_difference_as_percent_of_the_mean_size": 10.6, "mean_absolute_difference_in_changes_between_members_as_percent_of_their_mean_size": 8.9}, "rev-vdW-DF2 against r²SCAN+rVV10": {"on_each_member's_sign": {"agree": 5, "disagree": 0}, "on_each_pair's_order": {"agree": 10, "disagree": 0}, "mean_difference": 0.048, "mean_absolute_difference_as_percent_of_the_mean_size": 6.9, "mean_absolute_difference_in_changes_between_members_as_percent_of_their_mean_size": 7.6}, "HSE06 against r²SCAN+rVV10": {"on_each_member's_sign": {"agree": 5, "disagree": 0}, "on_each_pair's_order": {"agree": 10, "disagree": 0}, "mean_difference": 0.054, "mean_absolute_difference_as_percent_of_the_mean_size": 7.8, "mean_absolute_difference_in_changes_between_members_as_percent_of_their_mean_size": 5.1}}}, {"quantity": "the energy to take off GaCl(g), in eV", "methods_and_checks": ["r²SCAN+rVV10. Each value is one local removal from the lowest structure that a search found, with ligands from within 5 Å. What stays behind was only relaxed, so a value is an upper bound, and can jump by several eV between members with the atom that was within reach and how well its hole heals. All the methods share those structures, so their agreement doesn't make such a jump a trend in etching. None has been checked against a measurement. RPBE, rev-vdW-DF2 and HSE06 are single points on the r²SCAN+rVV10 structures and lattice, and of those only rev-vdW-DF2 has dispersion. The cell keeps the untreated lattice, so a modified layer can be strained. Energies have no zero-point, thermal or spin–orbit terms, and none is a barrier."], "members": [{"member": "0.7 per nm², or 1/6 for each (1×1) cell of the unreconstructed face", "note": "Bonds cut: 3 As–Ga. It had 1 of its 1 ligand already.", "r²SCAN+rVV10": 2.87, "RPBE": 1.46, "rev-vdW-DF2": 2.07, "HSE06": 2.41}, {"member": "2.2 per nm², or 1/2 for each (1×1) cell of the unreconstructed face", "note": "Bonds cut: 3 As–Ga. It had 1 of its 1 ligand already.", "r²SCAN+rVV10": 3.02, "RPBE": 1.52, "rev-vdW-DF2": 2.19, "HSE06": 2.53}, {"member": "4.4 per nm², or 1 for each (1×1) cell of the unreconstructed face", "note": "Bonds cut: 3 As–Ga. It had 1 of its 1 ligand already.", "r²SCAN+rVV10": 3.66, "RPBE": 1.99, "rev-vdW-DF2": 2.76, "HSE06": 3.12}, {"member": "6.7 per nm², or 3/2 for each (1×1) cell of the unreconstructed face", "note": "Bonds cut: 3 As–Ga. It had 1 of its 1 ligand already.", "r²SCAN+rVV10": 2.43, "RPBE": 0.98, "rev-vdW-DF2": 1.69, "HSE06": 1.91}], "agreement": {"margin": 0.03, "all methods": {"on_each_member's_sign": {"agree": 4, "disagree": 0}, "on_each_pair's_order": {"agree": 6, "disagree": 0}}, "RPBE against r²SCAN+rVV10": {"on_each_member's_sign": {"agree": 4, "disagree": 0}, "on_each_pair's_order": {"agree": 6, "disagree": 0}, "mean_difference": -1.51, "mean_absolute_difference_as_percent_of_the_mean_size": 50.3, "mean_absolute_difference_in_changes_between_members_as_percent_of_their_mean_size": 21.6}, "rev-vdW-DF2 against r²SCAN+rVV10": {"on_each_member's_sign": {"agree": 4, "disagree": 0}, "on_each_pair's_order": {"agree": 6, "disagree": 0}, "mean_difference": -0.818, "mean_absolute_difference_as_percent_of_the_mean_size": 27.3, "mean_absolute_difference_in_changes_between_members_as_percent_of_their_mean_size": 13.3}, "HSE06 against r²SCAN+rVV10": {"on_each_member's_sign": {"agree": 4, "disagree": 0}, "on_each_pair's_order": {"agree": 6, "disagree": 0}, "mean_difference": -0.503, "mean_absolute_difference_as_percent_of_the_mean_size": 16.8, "mean_absolute_difference_in_changes_between_members_as_percent_of_their_mean_size": 7.0}}}, {"quantity": "the energy to take off GaCl₃(g), in eV", "methods_and_checks": ["r²SCAN+rVV10. Each value is one local removal from the lowest structure that a search found, with ligands from within 5 Å. What stays behind was only relaxed, so a value is an upper bound, and can jump by several eV between members with the atom that was within reach and how well its hole heals. All the methods share those structures, so their agreement doesn't make such a jump a trend in etching. None has been checked against a measurement. RPBE, rev-vdW-DF2 and HSE06 are single points on the r²SCAN+rVV10 structures and lattice, and of those only rev-vdW-DF2 has dispersion. The cell keeps the untreated lattice, so a modified layer can be strained. Energies have no zero-point, thermal or spin–orbit terms, and none is a barrier."], "members": [{"member": "2.2 per nm², or 1/2 for each (1×1) cell of the unreconstructed face", "note": "Bonds cut: 3 As–Ga and 2 Ga–Cl. It had 1 of its 3 ligands, and took 2 from other atoms.", "r²SCAN+rVV10": 3.37, "RPBE": 1.76, "rev-vdW-DF2": 2.84, "HSE06": 2.7}, {"member": "4.4 per nm², or 1 for each (1×1) cell of the unreconstructed face", "note": "Bonds cut: 3 As–Ga and 2 Ga–Cl. It had 1 of its 3 ligands, and took 2 from other atoms.", "r²SCAN+rVV10": 3.75, "RPBE": 1.94, "rev-vdW-DF2": 3.11, "HSE06": 3.02}, {"member": "6.7 per nm², or 3/2 for each (1×1) cell of the unreconstructed face", "note": "Bonds cut: 2 Ga–Cl and 3 As–Ga. It had 1 of its 3 ligands, and took 2 from other atoms.", "r²SCAN+rVV10": 2.93, "RPBE": 0.75, "rev-vdW-DF2": 2.27, "HSE06": 2.02}, {"member": "8.9 per nm², or 2 for each (1×1) cell of the unreconstructed face", "note": "Bonds cut: 3 Ga–Cl. It had 3 of its 3 ligands, but by the net change it left 1 of those behind, and took 1 from other atoms.", "r²SCAN+rVV10": 1.52, "RPBE": 0.36, "rev-vdW-DF2": 1.37, "HSE06": 0.85}], "agreement": {"margin": 0.03, "all methods": {"on_each_member's_sign": {"agree": 4, "disagree": 0}, "on_each_pair's_order": {"agree": 6, "disagree": 0}}, "RPBE against r²SCAN+rVV10": {"on_each_member's_sign": {"agree": 4, "disagree": 0}, "on_each_pair's_order": {"agree": 6, "disagree": 0}, "mean_difference": -1.69, "mean_absolute_difference_as_percent_of_the_mean_size": 58.4, "mean_absolute_difference_in_changes_between_members_as_percent_of_their_mean_size": 45.7}, "rev-vdW-DF2 against r²SCAN+rVV10": {"on_each_member's_sign": {"agree": 4, "disagree": 0}, "on_each_pair's_order": {"agree": 6, "disagree": 0}, "mean_difference": -0.495, "mean_absolute_difference_as_percent_of_the_mean_size": 17.1, "mean_absolute_difference_in_changes_between_members_as_percent_of_their_mean_size": 23.0}, "HSE06 against r²SCAN+rVV10": {"on_each_member's_sign": {"agree": 4, "disagree": 0}, "on_each_pair's_order": {"agree": 6, "disagree": 0}, "mean_difference": -0.745, "mean_absolute_difference_as_percent_of_the_mean_size": 25.8, "mean_absolute_difference_in_changes_between_members_as_percent_of_their_mean_size": 10.9}}}, {"quantity": "the energy to take off AsCl₃(g), in eV", "methods_and_checks": ["r²SCAN+rVV10. Each value is one local removal from the lowest structure that a search found, with ligands from within 5 Å. What stays behind was only relaxed, so a value is an upper bound, and can jump by several eV between members with the atom that was within reach and how well its hole heals. All the methods share those structures, so their agreement doesn't make such a jump a trend in etching. None has been checked against a measurement. RPBE, rev-vdW-DF2 and HSE06 are single points on the r²SCAN+rVV10 structures and lattice, and of those only rev-vdW-DF2 has dispersion. The cell keeps the untreated lattice, so a modified layer can be strained. Energies have no zero-point, thermal or spin–orbit terms, and none is a barrier."], "members": [{"member": "2.2 per nm², or 1/2 for each (1×1) cell of the unreconstructed face", "note": "Bonds cut: 3 As–Ga, 1 As–H and 3 Ga–Cl. It had none of its 3 ligands, and took 3 from other atoms. With the rest in its lowest known form it would be 5.44 eV in r²SCAN+rVV10.", "r²SCAN+rVV10": 6.32, "RPBE": 3.93, "rev-vdW-DF2": 4.95, "HSE06": 5.54}, {"member": "4.4 per nm², or 1 for each (1×1) cell of the unreconstructed face", "note": "Bonds cut: 3 As–Ga, 1 As–H and 3 Ga–Cl. It had none of its 3 ligands, and took 3 from other atoms.", "r²SCAN+rVV10": 6.29, "RPBE": 3.59, "rev-vdW-DF2": 4.82, "HSE06": 5.38}, {"member": "6.7 per nm², or 3/2 for each (1×1) cell of the unreconstructed face", "note": "Bonds cut: 3 Ga–Cl, 2 As–Ga and 2 As–H. It had none of its 3 ligands, and took 3 from other atoms.", "r²SCAN+rVV10": 4.4, "RPBE": 2.3, "rev-vdW-DF2": 3.3, "HSE06": 3.62}], "agreement": {"margin": 0.03, "all methods": {"on_each_member's_sign": {"agree": 3, "disagree": 0}, "on_each_pair's_order": {"agree": 2, "disagree": 0, "too_close_to_tell": 1}}, "RPBE against r²SCAN+rVV10": {"on_each_member's_sign": {"agree": 3, "disagree": 0}, "on_each_pair's_order": {"agree": 2, "disagree": 0, "too_close_to_tell": 1}, "mean_difference": -2.4, "mean_absolute_difference_as_percent_of_the_mean_size": 42.3, "mean_absolute_difference_in_changes_between_members_as_percent_of_their_mean_size": 31.2}, "rev-vdW-DF2 against r²SCAN+rVV10": {"on_each_member's_sign": {"agree": 3, "disagree": 0}, "on_each_pair's_order": {"agree": 2, "disagree": 0, "too_close_to_tell": 1}, "mean_difference": -1.31, "mean_absolute_difference_as_percent_of_the_mean_size": 23.2, "mean_absolute_difference_in_changes_between_members_as_percent_of_their_mean_size": 19.3}, "HSE06 against r²SCAN+rVV10": {"on_each_member's_sign": {"agree": 3, "disagree": 0}, "on_each_pair's_order": {"agree": 2, "disagree": 0, "too_close_to_tell": 1}, "mean_difference": -0.823, "mean_absolute_difference_as_percent_of_the_mean_size": 14.5, "mean_absolute_difference_in_changes_between_members_as_percent_of_their_mean_size": 6.8}}}]}